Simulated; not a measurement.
{"molecule": "MoF3Cl", "what": "How chlorotrifluoromolybdenum ionises, takes up an electron and breaks into ions, in the gas", "formula": "ClF3Mo", "about": "Each species is calculated as one molecule in vacuum, in its lowest form found. Molecules are chosen to fill series, and some have never been made.", "series": ["The ions of MF3Cl, in the gas", "The ions of MoF3X, in the gas", "The ions of MoFₙCl, in the gas", "The ions of MoF₄₋ₙClₙ, in the gas", "The ions of MoF3Clₙ, in the gas", "Ions by the loss of F from MF3Cl, in the gas", "Ions by the loss of F from MoF3X, in the gas", "Ions by the loss of F from MoFₙCl, in the gas", "Ions by the loss of F from MoF₄₋ₙClₙ, in the gas", "Ions by the loss of F from MoF3Clₙ, in the gas", "Ions by the loss of Cl from MF3Cl, in the gas", "Ions by the loss of X from MoF3X, in the gas", "Ions by the loss of Cl from MoFₙCl, in the gas", "Ions by the loss of Cl from MoF₄₋ₙClₙ, in the gas", "Ions by the loss of Cl from MoF3Clₙ, in the gas"], "method": {"program": "PySCF 2.15.1, with density fitting. Our own code converges most of its orbitals, by direct minimisation, moves the atoms, and does some of its sums in a faster order.", "structures": "Relaxed in ωB97X-D3(BJ) and def2-TZVP (def2-SVP on C and H past 12 atoms), with core potentials beyond Kr, and with diffuse s and p functions for an anion. Differences of its forces gave the harmonic vibrations. Hirshfeld's charges and spins rest on spherical, spin-restricted Hartree–Fock atoms in their ground configurations, with fractional fillings.", "search": "A neutral's shapes, conformers and spins were searched with the learned potential OrbMol-v2, and then with DFT. Each ion was relaxed in its likely spins, first in def2-SVP, from the neutral's structure, from forms that the potential proposed and, with up to 8 atoms, from stretched and bent ones. It's the lowest form that any start reached, even if its bonds changed. Other isomers weren't searched for, and may lie lower.", "energies": "Differences of single points on those structures, with all electrons and scalar relativity (X2C), in x2c-TZVPPall with diffuse s, p and d functions (on H, x2c-TZVPall with a diffuse s). Each electronic state is the lowest found in ωB97X-D3(BJ), and the other methods start from it. Open shells are unrestricted, and so is a singlet where that was found to lower it. The main method is ωB97M-V, whose VV10 term is added after convergence, and B2GP-PLYP is a double hybrid. Each species has the spin that is lowest in ωB97M-V, unless all three other functionals put another lower. PBE0, and r²SCAN more so, tend to spread a hole or an extra electron too widely, which makes such ions too stable. An anion counts only if it holds its electron, in ωB97M-V and at its own structure, since the energy of one that doesn't depends on the basis.", "CCSD(T)": "On BHandHLYP's determinant of the same state, in x2c-QZVPPall with diffuse s to f functions (on H, x2c-TZVPPall with diffuse s and p). The empty orbitals are cut to the natural ones with fillings over about 10⁻⁴, and MP2 adds the rest. The valence is correlated, with the outer core of groups 1 to 12 and the filled d shell of groups 13 and 14. It isn't extrapolated to a complete basis.", "shared_terms": "Every method's value includes the same spin–orbit shift, from two-component X2C with Boettger's screening, in a split-valence basis, with 30% exact and 70% non-collinear Slater exchange, whose spin part is scaled where a transition metal's spin would otherwise change. In tests that scaling itself lowered a state by up to 0.14 eV (2% of an ionisation energy), and which states had it isn't recorded. The shift can also miss much of a degenerate level's lowering, which matters most in small radicals of heavy metals. Adiabatic values and thresholds are for 0 K, with the same unscaled zero-point energies. Vertical ones have none. An affinity is positive where the anion lies below the neutral.", "neutrals_whose_search_was_refined_in_PBE0-D3(BJ)_in_dft": ["MoF3Cl", "MoF3"]}, "checks_against_measurements": ["On 24 measured vertical ionisation energies of transition metals' compounds (d⁰ and d¹⁰ halides and oxides, metallocenes and two carbonyls), ωB97M-V is off by a mean of 0.22 eV (2.3%), which passes the limit of 5% that was set beforehand, as do its trends. It had no case like this one, so this counts as unchecked.", "On 23 measured adiabatic ionisation energies of transition metals' compounds (small oxides, carbonyls, Cp compounds and three monofluorides), ωB97M-V is off by a mean of 0.22 eV (2.9%), which passes the limit of 5% that was set beforehand, as do its trends. It had no case like this one, so this counts as unchecked.", "On 36 measured adiabatic electron affinities of transition metals' compounds (mostly oxides and carbonyls, with only two halides), ωB97M-V is off by a mean of 0.20 eV (9.8%), which passes the limit of 12% that was set beforehand, as do its trends. It had no case like this one, so this counts as unchecked.", "On 14 measured vertical detachment energies (two thirds of them of metal halides' closed-shell anions), ωB97M-V is off by a mean of 0.13 eV (2.7%), but that is too few to judge. It gave no value for 1 more. Its mean signed error is -2.0%, and its largest is 0.22 eV. Its differences between related molecules are 17% off, and 5 of the 5 that are clearly not zero have the right sign. The other methods' mean errors are PBE0-D3(BJ) 11.1% on 14, r²SCAN-D4 15.0% on 14, B2GP-PLYP-D3(BJ) 5.4% on 14, CCSD(T) 1.2% on 14.", "On 16 measured thresholds of dissociative ionisation (of halomethanes, three hydrides and three carbonyls), ωB97M-V is off by a mean of 0.25 eV (2.1%), which passes the limit of 3% that was set beforehand, as do its trends. It had no case like this one, so this counts as unchecked.", "Vertical affinities and the other thresholds have no check of their own."], "check_of_the_search": "120 of these molecules, of up to 25 atoms, were drawn at random and calculated again from other starts, with twice the search. Of 63 main-group ones, 59 kept their ionisation energies and adiabatic affinity within 0.05 eV (about 0.5% of an ionisation energy), and in 1 a value changed by over 0.2 eV or only one search found the ion. Of 57 with a transition metal, 54 kept their ionisation energies and adiabatic affinity within 0.05 eV (about 0.5% of an ionisation energy), and in none a value changed by over 0.2 eV or only one search found the ion.", "check_in_a_second_code": "Psi4 1.11 repeated ωB97M-V's single points for 56 small molecules drawn at random, from its own first guess and with no search for the electronic state. Of 99 adiabatic ionisation energies and affinities, 88 agree within 0.02 eV (about 0.2% of an ionisation energy, or 1% of an affinity), and 9 differ by over 0.1 eV. In 8 of those Psi4's total energies are the higher, as they would be if it stopped in a higher state. The median difference is 0.3 meV. ", "doubts": ["Some of these results are doubtful; see the notes after them."], "ionisation": {"vertical_ionisation_energy": {"eV": {"ωB97M-V": 9.8, "PBE0-D3(BJ)": 9.69, "r²SCAN-D4": 9.3, "B2GP-PLYP-D3(BJ)": 9.51, "CCSD(T)": 9.62}, "agreement": "They agree on its sign, and span 0.50 eV (5% of ωB97M-V's).", "of_which_eV": {"spin–orbit": -0.02}}, "adiabatic_ionisation_energy": {"eV": {"ωB97M-V": 9.41, "PBE0-D3(BJ)": 9.29, "r²SCAN-D4": 9.03, "B2GP-PLYP-D3(BJ)": 9.23, "CCSD(T)": 9.32}, "agreement": "They agree on its sign, and span 0.38 eV (4% of ωB97M-V's).", "of_which_eV": {"zero-point": 0.04, "spin–orbit": 0.0}}, "the_ion's_relaxation_from_the_neutral's_structure_in_ωB97M-V_eV": -0.45, "the_orbital_that_is_emptied_in_ωB97M-V": {"percent_on": {"Mo 4d": 63, "F 2p": 18, "Cl 3p": 14, "beyond the free atoms' filled and partly filled shells": 5}, "rms_radius_Å": 1.4, "without_that_electron_it_is_a": "doublet"}}, "attachment": {"vertical_electron_affinity": {"eV": {"ωB97M-V": 1.14, "PBE0-D3(BJ)": 1.07, "r²SCAN-D4": 0.88, "B2GP-PLYP-D3(BJ)": 1.04, "CCSD(T)": 1.13}, "agreement": "They agree on its sign, and span 0.26 eV (23% of ωB97M-V's).", "of_which_eV": {"spin–orbit": 0.01}}, "adiabatic_electron_affinity": {"eV": {"ωB97M-V": 2.52, "PBE0-D3(BJ)": 2.37, "r²SCAN-D4": 2.24, "B2GP-PLYP-D3(BJ)": 2.43, "CCSD(T)": 2.57}, "agreement": "They agree on its sign, and span 0.33 eV (13% of ωB97M-V's).", "of_which_eV": {"zero-point": 0.02, "spin–orbit": 0.0}}, "anion's_vertical_detachment_energy": {"eV": {"ωB97M-V": 4.01, "PBE0-D3(BJ)": 3.91, "r²SCAN-D4": 3.56, "B2GP-PLYP-D3(BJ)": 3.89, "CCSD(T)": 3.98}, "agreement": "They agree on its sign, and span 0.45 eV (11% of ωB97M-V's).", "of_which_eV": {"spin–orbit": -0.02}}, "the_ion's_relaxation_from_the_neutral's_structure_in_ωB97M-V_eV": -1.36, "the_extra_electron's_orbital_in_the_relaxed_anion_in_ωB97M-V": {"percent_on": {"Mo 4d": 75, "F 2p": 20, "beyond the free atoms' filled and partly filled shells": 4}, "rms_radius_Å": 1.2, "without_that_electron_it_is_a": "triplet"}}, "breaking": {"a_threshold_is": "The least energy that an electron has to bring, for two parts at rest in their lowest forms. An ion can appear later than that, since no barrier or rate of breaking is calculated, and attachment happens only at the molecule's resonances, which aren't calculated either. A negative threshold means that the step gives out energy. To break a bond into neutrals or an ion pair, an electron usually has to excite the molecule first, which can take several eV more than the energy given. Only the breaks that are listed were calculated, and another, such as one within a ligand or the loss of H2 or HX, may need less.", "breaks": [{"parts": [{"species": "MoF2Cl", "name": "chlorodifluoromolybdenum", "spins": {"MoF2Cl": "quartet", "MoF2Cl⁺": "triplet", "MoF2Cl⁻": "quintet"}, "in_ωB97M-V_eV": {"adiabatic ionisation energy": 9.28, "adiabatic electron affinity": 1.69}}, {"species": "F", "name": "fluorine atom", "spins": {"F": "doublet", "F⁺": "triplet", "F⁻": "singlet"}, "in_ωB97M-V_eV": {"adiabatic ionisation energy": 17.43, "adiabatic electron affinity": 3.34}}], "thresholds": [{"bond dissociation energy at 0 K": "MoF3Cl → MoF2Cl + F", "eV": {"ωB97M-V": 4.54, "PBE0-D3(BJ)": 4.5, "r²SCAN-D4": 4.79, "B2GP-PLYP-D3(BJ)": 4.57, "CCSD(T)": 4.51}, "agreement": "They agree on its sign, and span 0.29 eV (6% of ωB97M-V's).", "of_which_eV": {"zero-point": -0.06, "spin–orbit": 0.0}}, {"dissociative ionisation": "e⁻ + MoF3Cl → MoF2Cl⁺ + F + 2 e⁻", "eV": {"ωB97M-V": 13.82, "PBE0-D3(BJ)": 13.74, "r²SCAN-D4": 13.83, "B2GP-PLYP-D3(BJ)": 13.75, "CCSD(T)": 13.77}, "agreement": "They agree on its sign, and span 0.09 eV (1% of ωB97M-V's).", "of_which_eV": {"zero-point": -0.04, "spin–orbit": -0.01}, "dissociation_energy_of_MoF3Cl⁺_into_these_in_ωB97M-V_eV": 4.41}, {"dissociative ionisation": "e⁻ + MoF3Cl → MoF2Cl + F⁺ + 2 e⁻", "eV": {"ωB97M-V": 21.97, "PBE0-D3(BJ)": 21.93, "r²SCAN-D4": 22.31, "B2GP-PLYP-D3(BJ)": 21.94, "CCSD(T)": 21.84}, "agreement": "They agree on its sign, and span 0.47 eV (2% of ωB97M-V's).", "of_which_eV": {"zero-point": -0.06, "spin–orbit": 0.0}, "dissociation_energy_of_MoF3Cl⁺_into_these_in_ωB97M-V_eV": 12.56}, {"dissociative attachment": "e⁻ + MoF3Cl → MoF2Cl⁻ + F", "eV": {"ωB97M-V": 2.85, "PBE0-D3(BJ)": 2.85, "r²SCAN-D4": 3.18, "B2GP-PLYP-D3(BJ)": 2.89, "CCSD(T)": 2.77}, "agreement": "They agree on its sign, and span 0.41 eV (14% of ωB97M-V's).", "of_which_eV": {"zero-point": -0.09, "spin–orbit": 0.0}, "dissociation_energy_of_MoF3Cl⁻_into_these_in_ωB97M-V_eV": 5.36}, {"dissociative attachment": "e⁻ + MoF3Cl → MoF2Cl + F⁻", "eV": {"ωB97M-V": 1.2, "PBE0-D3(BJ)": 1.28, "r²SCAN-D4": 1.5, "B2GP-PLYP-D3(BJ)": 1.22, "CCSD(T)": 1.17}, "agreement": "They agree on its sign, and span 0.33 eV (28% of ωB97M-V's).", "of_which_eV": {"zero-point": -0.06, "spin–orbit": 0.0}, "dissociation_energy_of_MoF3Cl⁻_into_these_in_ωB97M-V_eV": 3.72}, {"ion pair": "e⁻ + MoF3Cl → MoF2Cl⁺ + F⁻ + e⁻", "eV": {"ωB97M-V": 10.48, "PBE0-D3(BJ)": 10.52, "r²SCAN-D4": 10.54, "B2GP-PLYP-D3(BJ)": 10.4, "CCSD(T)": 10.42}, "agreement": "They agree on its sign, and span 0.14 eV (1% of ωB97M-V's).", "of_which_eV": {"zero-point": -0.04, "spin–orbit": 0.0}}]}, {"parts": [{"species": "MoF3", "name": "molybdenum trifluoride", "spins": {"MoF3": "quartet", "MoF3⁺": "triplet", "MoF3⁻": "quintet"}, "in_ωB97M-V_eV": {"adiabatic ionisation energy": 9.54, "adiabatic electron affinity": 1.19}}, {"species": "Cl", "name": "chlorine atom", "spins": {"Cl": "doublet", "Cl⁺": "triplet", "Cl⁻": "singlet"}, "in_ωB97M-V_eV": {"adiabatic ionisation energy": 12.99, "adiabatic electron affinity": 3.59}}], "thresholds": [{"bond dissociation energy at 0 K": "MoF3Cl → MoF3 + Cl", "eV": {"ωB97M-V": 3.26, "PBE0-D3(BJ)": 3.32, "r²SCAN-D4": 3.53, "B2GP-PLYP-D3(BJ)": 3.3, "CCSD(T)": 3.21}, "agreement": "They agree on its sign, and span 0.32 eV (10% of ωB97M-V's).", "of_which_eV": {"zero-point": -0.04, "spin–orbit": -0.04}}, {"dissociative ionisation": "e⁻ + MoF3Cl → MoF3⁺ + Cl + 2 e⁻", "eV": {"ωB97M-V": 12.8, "PBE0-D3(BJ)": 12.85, "r²SCAN-D4": 12.84, "B2GP-PLYP-D3(BJ)": 12.8, "CCSD(T)": 12.77}, "agreement": "They agree on its sign, and span 0.08 eV (1% of ωB97M-V's).", "of_which_eV": {"zero-point": -0.03, "spin–orbit": -0.04}, "dissociation_energy_of_MoF3Cl⁺_into_these_in_ωB97M-V_eV": 3.39}, {"dissociative ionisation": "e⁻ + MoF3Cl → MoF3 + Cl⁺ + 2 e⁻", "eV": {"ωB97M-V": 16.24, "PBE0-D3(BJ)": 16.29, "r²SCAN-D4": 16.55, "B2GP-PLYP-D3(BJ)": 16.19, "CCSD(T)": 16.12}, "agreement": "They agree on its sign, and span 0.43 eV (3% of ωB97M-V's).", "of_which_eV": {"zero-point": -0.04, "spin–orbit": -0.01}, "dissociation_energy_of_MoF3Cl⁺_into_these_in_ωB97M-V_eV": 6.84}, {"dissociative attachment": "e⁻ + MoF3Cl → MoF3⁻ + Cl", "eV": {"ωB97M-V": 2.06, "PBE0-D3(BJ)": 2.12, "r²SCAN-D4": 2.35, "B2GP-PLYP-D3(BJ)": 2.08, "CCSD(T)": 1.94}, "agreement": "They agree on its sign, and span 0.41 eV (20% of ωB97M-V's).", "of_which_eV": {"zero-point": -0.08, "spin–orbit": -0.03}, "dissociation_energy_of_MoF3Cl⁻_into_these_in_ωB97M-V_eV": 4.58}, {"dissociative attachment": "e⁻ + MoF3Cl → MoF3 + Cl⁻", "eV": {"ωB97M-V": -0.33, "PBE0-D3(BJ)": -0.2, "r²SCAN-D4": -0.05, "B2GP-PLYP-D3(BJ)": -0.21, "CCSD(T)": -0.31}, "agreement": "They leave its sign open, as one is within 0.05 eV of zero, and span 0.28 eV (85% of ωB97M-V's).", "of_which_eV": {"zero-point": -0.04, "spin–orbit": 0.0}, "dissociation_energy_of_MoF3Cl⁻_into_these_in_ωB97M-V_eV": 2.19}, {"ion pair": "e⁻ + MoF3Cl → MoF3⁺ + Cl⁻ + e⁻", "eV": {"ωB97M-V": 9.21, "PBE0-D3(BJ)": 9.33, "r²SCAN-D4": 9.27, "B2GP-PLYP-D3(BJ)": 9.29, "CCSD(T)": 9.25}, "agreement": "They agree on its sign, and span 0.12 eV (1% of ωB97M-V's).", "of_which_eV": {"zero-point": -0.03, "spin–orbit": 0.0}}]}], "notes": ["In ωB97M-V the lowest dissociative ionisation here is e⁻ + MoF3Cl → MoF3⁺ + Cl + 2 e⁻, at 12.80 eV. It's the lowest in the other methods too.", "In ωB97M-V the lowest dissociative attachment here is e⁻ + MoF3Cl → MoF3 + Cl⁻, at -0.33 eV. It's the lowest in the other methods too."]}, "structures": [{"species": "MoF3Cl", "spin": "triplet", "⟨S²⟩_in_ωB97M-V": 2.01, "spins_relaxed": ["singlet", "triplet"], "electronic_energies_of_other_low_spins_over_this_one_eV": {"singlet": {"ωB97M-V": 0.35, "PBE0-D3(BJ)": 0.39, "r²SCAN-D4": 0.45, "B2GP-PLYP-D3(BJ)": 0.41, "note": "This is a mixture of spins (⟨S²⟩ is 1.00 in ωB97M-V), so the pure singlet's gap may differ much. It's probably about twice as large."}}, "in_ωB97X-D3(BJ)": {"parts": [{"part": "Mo", "count": 1, "Hirshfeld_charge_e": 0.91, "Hirshfeld_spin": 1.58}, {"part": "F", "count": 3, "distances_Å": {"Mo–F": 1.843}, "Hirshfeld_charge_e": -0.24, "Hirshfeld_spin": 0.09}, {"part": "Cl", "count": 1, "distances_Å": {"Mo–Cl": 2.241}, "Hirshfeld_charge_e": -0.18, "Hirshfeld_spin": 0.14}], "angles_degrees": {"Cl–Mo–F": [105], "F–Mo–F": [114]}, "zero_point_energy_eV": 0.199, "harmonic_wavenumbers_cm⁻¹": "107 110 131 157 159 438 703 704 704", "atoms_Å": "Mo 0.000 0.000 0.000; F -0.182 -1.219 -1.371; F -1.557 0.903 0.394; F 0.857 -0.674 1.486; Cl 1.387 1.565 -0.807"}}, {"species": "MoF3Cl⁺", "spin": "doublet", "⟨S²⟩_in_ωB97M-V": 0.75, "spins_relaxed": ["doublet", "quartet"], "starts_relaxed": {"by the learned potential": 26, "by DFT": 10}, "in_ωB97X-D3(BJ)": {"parts": [{"part": "Mo", "count": 1, "Hirshfeld_charge_e": 1.2, "Hirshfeld_spin": 0.76}, {"part": "F", "count": 2, "distances_Å": {"Mo–F": 1.77}, "Hirshfeld_charge_e": -0.1, "Hirshfeld_spin": 0.03}, {"part": "F", "count": 1, "distances_Å": {"Mo–F": 1.779}, "Hirshfeld_charge_e": -0.11, "Hirshfeld_spin": 0.07}, {"part": "Cl", "count": 1, "distances_Å": {"Mo–Cl": 2.144}, "Hirshfeld_charge_e": 0.11, "Hirshfeld_spin": 0.1}], "angles_degrees": {"Cl–Mo–F": [105, 110], "F–Mo–F": [106, 125]}, "zero_point_energy_eV": 0.234, "harmonic_wavenumbers_cm⁻¹": "121 128 174 185 202 528 791 814 838", "atoms_Å": "Mo 0.000 0.000 0.000; F -0.021 -1.262 -1.241; F -1.417 0.916 0.536; F 0.661 -0.766 1.463; Cl 1.378 1.472 -0.730"}}, {"species": "MoF3Cl⁻", "spin": "quartet", "⟨S²⟩_in_ωB97M-V": 3.76, "spins_relaxed": ["doublet", "quartet"], "electronic_energies_of_other_low_spins_over_this_one_eV": {"doublet": {"ωB97M-V": 0.41, "PBE0-D3(BJ)": 0.5, "r²SCAN-D4": 0.38, "B2GP-PLYP-D3(BJ)": 0.5, "note": "This is a mixture of spins (⟨S²⟩ is 1.33 in ωB97M-V), so the pure doublet's gap may differ much."}}, "starts_relaxed": {"by the learned potential": 44, "by DFT": 19}, "in_ωB97X-D3(BJ)": {"parts": [{"part": "Mo", "count": 1, "Hirshfeld_charge_e": 0.53, "Hirshfeld_spin": 2.7}, {"part": "F", "count": 3, "distances_Å": {"Mo–F": 1.927}, "Hirshfeld_charge_e": -0.37, "Hirshfeld_spin": 0.07}, {"part": "Cl", "count": 1, "distances_Å": {"Mo–Cl": 2.393}, "Hirshfeld_charge_e": -0.42, "Hirshfeld_spin": 0.08}], "angles_degrees": {"Cl–Mo–F": [90, 180], "F–Mo–F": [90, 179]}, "zero_point_energy_eV": 0.178, "harmonic_wavenumbers_cm⁻¹": "85 149 175 187 241 317 538 583 597", "atoms_Å": "Mo 0.000 0.000 0.000; F 0.956 -1.322 -1.026; F -0.960 1.307 1.041; F -0.453 -1.351 1.298; Cl 0.563 1.678 -1.610"}}], "notes_on_the_results": {"doubts": ["CCSD(T) is unsure, since its triples move it by 0.62 eV for the vertical ionisation energy.", "The triplet of MoF3⁻ lies too close to its quintet to be sure of its spin."]}, "run_times": ["ωB97X-D3(BJ) relaxations of a neutral species, with its vibrations, and its single points in four functionals and with spin–orbit coupling, and its ions at that structure, its Hartree–Fock orbitals and its dipole in small fields, in PySCF, 5 runs (1 to 5 atoms): 14 to 948 s each on 4 vCPUs (AMD EPYC, Intel Xeon).", "CCSD(T) in a quadruple-zeta basis, in PySCF, 18 runs (4 to 5 atoms): 152 to 2,063 s each on 16 vCPUs (AMD EPYC, Intel Xeon).", "search over the ions' shapes, conformers and spins, with the learned potential OrbMol-v2, 3 runs (4 to 5 atoms): 22 to 33 s each on 4 vCPUs (Intel Xeon).", "ωB97X-D3(BJ) relaxations of a cation, with its vibrations, and its single points in four functionals and with spin–orbit coupling, in PySCF, 5 runs (1 to 5 atoms): 10 to 786 s each on 4 vCPUs (AMD EPYC, Intel Xeon).", "ωB97X-D3(BJ) relaxations of an anion, with its vibrations, and its single points in four functionals and with spin–orbit coupling, in PySCF, 5 runs (1 to 5 atoms): 13 to 1,984 s each on 4 vCPUs (AMD EPYC).", "search over shapes, conformers and spins, with the learned potential OrbMol-v2 (4 atoms): 17 s on 4 vCPUs (AMD EPYC).", "CCSD(T) in a quadruple-zeta basis, in PySCF, 6 runs (1 atoms): 6 to 10 s each on 4 vCPUs (AMD EPYC)."]}